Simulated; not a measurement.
{"formula": "C16H10CdN4O4S2", "space_group": "P-1", "property": "spin–orbit splittings at the band edges", "method": {"name": "r²SCAN with spin–orbit coupling", "program": "dft", "known_error": "In our tests on 11 semiconductors with no atom heavier than tellurium, r²SCAN's split-off energies were typically 5% under the measured ones (in Carrier and Wei, arXiv:cond-mat/0403409), while its gaps are usually too narrow, and its spin splittings have had only one test against measurement (Sakano et al., arXiv:1205.3005)."}, "notes": ["The bands, and so the gap, were made self-consistent with spin–orbit coupling, with no atom moved.", "The crystal has an inversion, which with time reversal keeps every level twofold, so no band's spins are split.", "Coordinates of k are in the reciprocal axes of the conventional cell.", "The remaining notes are on the crystal's structure and ground state.", "The gap in r²SCAN+rVV10 is typically 20 to 30% too narrow, by our tests."], "values": {"r²SCAN_gap_without_the_coupling_eV": 2.99, "r²SCAN_gap_with_the_coupling_eV": 2.99, "valence_top_at": "zone-boundary point k = (0.5, 0.5, 0.5)", "conduction_bottom_at": "zone-boundary point k = (0.5, 0.5, 0.5)", "valence_spin_splitting_meV": 0, "valence_spin_splitting_coefficient_α_eV_Å": 0, "conduction_spin_splitting_meV": 0, "conduction_spin_splitting_coefficient_α_eV_Å": 0}, "structure": {"cell": {"a": 8.248, "b": 9.696, "c": 10.641, "alpha": 77.69, "beta": 83.65, "gamma": 77.16}, "sites": [["Cd", "2i", 0.2339, 0.0419, 0.4913], ["C", "2i", 0.0117, 0.2753, 0.2704], ["C", "2i", 0.0599, 0.5065, 0.3056], ["C", "2i", 0.0669, 0.6425, 0.3234], ["C", "2i", 0.1531, 0.38, 0.3777], ["C", "2i", 0.1743, 0.652, 0.4126], ["C", "2i", 0.1796, 0.7924, 0.4434], ["C", "2i", 0.2635, 0.3915, 0.4636], ["C", "2i", 0.2737, 0.5269, 0.4794], ["C", "2i", 0.2771, 0.9268, 0.0651], ["C", "2i", 0.3412, 0.9676, 0.1629], ["C", "2i", 0.4034, 0.2107, 0.851], ["C", "2i", 0.3748, 0.8188, 1.0053], ["C", "2i", 0.4329, 0.0466, 0.6945], ["C", "2i", 0.4656, 0.2492, 0.9509], ["C", "2i", 0.4575, 0.6833, 0.8579], ["C", "2i", 0.5007, 0.0997, 0.7944], ["O", "2i", 0.0734, 0.9052, 0.4007], ["O", "2i", 0.2808, 0.0988, 0.6708], ["O", "2i", 0.2907, 0.7977, 0.5146], ["O", "2i", 0.4763, 0.0471, 0.3626], ["N", "2i", 0.0382, 0.828, 0.7693], ["N", "2i", 0.1229, 0.2529, 0.3575], ["N", "2i", 0.334, 0.7762, 0.9], ["N", "2i", 0.4518, 0.6263, 0.7544], ["H", "2i", -0.0114, 0.7397, 0.2742], ["H", "2i", -0.0022, 0.9315, 0.7231], ["H", "2i", 0.1407, 0.8071, 0.8237], ["H", "2i", 0.1566, 0.9823, 0.03], ["H", "2i", 0.2799, 0.2594, 0.819], ["H", "2i", 0.2722, 0.0572, 0.2049], ["H", "2i", 0.3384, 0.2958, 0.5178], ["H", "2i", 0.3568, 0.5375, 0.547], ["H", "2i", 0.3812, 0.6893, 0.6824], ["H", "2i", 0.4413, 0.4327, 0.2782], ["S", "2i", 0.0654, 0.5414, 0.7927], ["S", "2i", 0.3655, 0.3668, 0.0516]], "relaxed_in": "r²SCAN+rVV10", "starting_structure": "a measured one from the Crystallography Open Database"}, "ground_state": {"method": "r²SCAN+rVV10", "program": "dft", "energy_above_hull_meV_per_atom": 189, "magnetic_order": "none"}, "notes_on_the_results": {"notes": ["Without the coupling, neither edge is a threefold level that lies clear of the other bands, so no split-off energy is given.", "The remaining notes are on the crystal's structure and ground state.", "Its volume ends 6% smaller than in the measured structure from which it began. The calculation leaves out thermal and zero-point expansion."]}, "run_times": {"this_property": ["r²SCAN single point, 2 runs (74 atoms): 9 s (12 k-points) and 29 s (60 k-points) on 16 vCPUs (AMD EPYC).", "r²SCAN single point with band energies, 3 runs (74 atoms, 12 k-points): from 28 s (bands at 30 k-points) to 44 s (bands at 96 k-points) on 16 vCPUs (AMD EPYC), summing to 1.7 min.", "r²SCAN+SOC single point with band energies (74 atoms, 12 k-points, with a search for the band edges over many further k-points): 47 s on 16 vCPUs (AMD EPYC).", "Together these used 50 vCPU-minutes."]}}